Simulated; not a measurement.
{"fragment": "CH3CHCHN(CH3)CH3", "formula": "C5H11N", "face": "NiSi(111)", "about": "Part of a network of reactions for the thermal atomic layer deposition of NiSi on itself. The slab was cut from the crystal at rev-vdW-DF2's lattice (a = 5.156, b = 3.364, c = 5.600 Å), and is 8.2 Å thick, with its lowest 57% of atoms held and Ni and Si outermost. In rev-vdW-DF2 it had the lowest surface energy, by only 1 to 3%, of 39 endings of 9 low-index faces that aren't polar, each in its smallest cell, at chemical potentials midway between those of the film's equilibria with its two neighbouring solids. In rev-vdW-DF2's tests of this slab with Cl, CO and an adatom, a finer k-mesh than the energies' moved an energy of adsorption by up to 0.01 eV (0.8%), a wider cell (where the site was the same) by 0.009 eV (0.7%), and more held layers by 0.03 eV (2.3%), where the percentages are of those energies' mean size.", "method": "Plane-wave PAW DFT. rev-vdW-DF2 made the structures and vibrations, from starts that learned potentials proposed, and r²SCAN+rVV10, optB88-vdW and RPBE are single points on those structures. optB88-vdW is close kin to rev-vdW-DF2, so their agreement shows little, and RPBE has no dispersion, so it binds large fragments too weakly. A star marks what is adsorbed. Each fragment is alone in its cell on a clean face, where a film that grows is crowded and rough. Energies are electronic, with no zero-point energy unless they say so. The slab is Ni42Si48, with its lowest 51 atoms held, in a cell of 1.16 nm² by 25 Å, with a dipole correction. Its k-mesh is 2×2 shifted for structures and 3×3 shifted for energies, which are extrapolated from a Gaussian smearing of 0.2 eV. Each energy had a search for lower electronic states. rev-vdW-DF2's also tested for a magnet, and the other methods have spin only where it found one. Free molecules and solids were relaxed in rev-vdW-DF2 too, in cells and meshes of their own, and each method has one cutoff for them and the slab. Atoms count as bonded within 1.22 times the sum of their covalent radii plus 0.1 Å, and hollows of different stacking aren't told apart. Wavenumbers are with the slab held still, so by the reduced mass the stretch of a bond to one of its atoms is too low, by up to about half where that atom is much the lighter.", "search": "The learned potential PET-MAD relaxed 112 starts, which were made by docking it at random sites. It then tried 96 changes to the lowest. Another learned potential relaxed 144 more starts. DFT relaxed 2 of the proposed structures.", "known_errors": ["Against 9 binding energies of H, O and small molecules on Ru, Rh and Ir, derived from measurements, the mean absolute error was 0.33 eV (29% of the mean size) in rev-vdW-DF2, 0.49 (43%) in r²SCAN+rVV10, 0.33 (29%) in optB88-vdW and 0.29 (25%) in RPBE. In rev-vdW-DF2, all of them were too strong. RPBE's error is mostly that of NH₃ and two alkanes, which it binds too weakly or not at all. In rev-vdW-DF2, 7 differences between them of over 0.2 eV (0.61 on average) were 25% off, and 100% had the right sign. So rev-vdW-DF2 missed our pass mark (0.2 eV and 25%, with differences under 50% off and 85% right in sign). Trends between faces are barely tested. No measured case had a halogen, a precursor or a large ligand, or was on Mo or a compound.", "A random 75 early fragments were searched again, about three times as hard and from another seed. In rev-vdW-DF2 that found a state over 0.1 eV lower (3% of a mean formation energy) in 6 of them, by at most 0.8 eV. The larger ones among them had had about 50 to 65 starts on PET-MAD, where later ones have 112."], "adsorption_energy_eV": {"reaction": "CH3CHCHN(CH3)CH3(g) → CH3CHCHN(CH3)CH3*", "rev-vdW-DF2": -2.04, "r²SCAN+rVV10": -2.38, "optB88-vdW": -2.05, "RPBE": -0.46, "range": "1.92 eV, 111% of their mean size (0.34 eV without RPBE)", "signs": "agree"}, "formation_energy_eV": {"reaction": "5 CH4(g) + NH3(g) → CH3CHCHN(CH3)CH3* + 6 H2(g)", "rev-vdW-DF2": 2.95, "r²SCAN+rVV10": 3.26, "optB88-vdW": 2.91, "RPBE": 5.32, "range": "2.41 eV, 67% of their mean size (0.35 eV without RPBE)", "signs": "agree"}, "desorption": {"about": "Whole, by detailed balance with an ideal gas, assuming that every collision sticks with no barrier, on 15 sites a nm². It may react sooner. The adsorbate's atoms vibrate harmonically on a rigid slab, with imaginary modes and those under 50 cm⁻¹ raised to that, which understates the entropy of what is loosely bound.", "°C": [200, 300, 400], "rev-vdW-DF2_zero_point_change_on_adsorbing_eV": 0.08, "free_energy_of_adsorption_at_10_Pa_eV": {"rev-vdW-DF2": [-0.46, -0.14, 0.18], "r²SCAN+rVV10": [-0.79, -0.47, -0.15], "optB88-vdW": [-0.47, -0.14, 0.17]}, "log10_rate_constant_per_s": {"rev-vdW-DF2": [-0.9, 2.7, 5.2], "r²SCAN+rVV10": [-4.5, -0.2, 2.7], "optB88-vdW": [-1.0, 2.6, 5.2], "range": [3.6, 2.9, 2.5]}, "unbound_at_this_structure_or_too_weakly_bound_for_a_rate_in": ["RPBE"]}, "in_rev-vdW-DF2": {"bonded": "C to 1 Si (×2); N to 1 Si", "bonds_to_the_slab_Å": {"C5–Si(s)": [1.95], "C7–Si(s)": [2.02], "N9–Si(s)": [2.0]}, "own_bonds_Å": {"C1–C5": 1.53, "C5–C7": 1.53, "C7–N9": 1.53, "N9–C10": 1.49, "N9–C14": 1.5}, "bader_charge_e": -1.24, "bader_charges_e": {"C1": 0.01, "C5": -0.58, "C7": -0.3, "N9": -1.12, "C10": 0.27, "C14": 0.27}, "work_function_eV": {"clean": 4.92, "with_it": 3.72}, "largest_move_of_a_slab_atom_Å": 0.41, "wavenumbers_cm-1": "101 131 138 203 226 232 253 272 280 299 366 439 456 496 523 622 765 883 909 947 974 991 1060 1066 1074 1127 1141 1166 1193 1270 1305 1350 1376 1406 1418 1425 1429 1437 1440 1455 2903 2909 2934 2939 2943 2972 2995 3017 3023 3028 3044", "poses_and_their_eV_above_it_on_the_structures_mesh": [["C to 1 Si (×2); N to 1 Si", 0.0], ["C to 1 Si (×2); N to 1 Si", 0.06]], "structure_Å": "C1 0.00 0.00 2.33; H2 0.01 0.23 3.41; H3 -0.97 0.33 1.93; H4 0.06 -1.09 2.21; C5 1.18 0.69 1.64; H6 2.08 0.40 2.20; C7 1.00 2.21 1.62; H8 0.37 2.54 2.47; N9 2.31 3.00 1.75; C10 1.97 4.36 2.28; H11 1.64 4.26 3.33; H12 2.85 5.01 2.22; H13 1.16 4.79 1.68; C14 3.29 2.41 2.71; H15 4.11 3.13 2.83; H16 3.72 1.48 2.29; H17 2.81 2.22 3.67; Si(s) 1.67 0.14 -0.17; Si(s) 0.06 2.58 -0.12; Si(s) 3.17 3.08 -0.06"}, "run_times": ["a search for a fragment's poses with the learned potential PET-MAD (107 atoms): 654 s on 16 vCPUs (AMD EPYC).", "relaxations with a learned potential, and not DFT (107 atoms): 23 s on one shared H100.", "rev-vdW-DF2 relaxation of a slab, 3 runs (90 to 107 atoms): 40 to 290 s each on 16 vCPUs (AMD EPYC, Intel Xeon).", "rev-vdW-DF2 single point on a slab, with a search for lower electronic states, 3 runs (90 to 107 atoms): 27 to 307 s each on 16 vCPUs (AMD EPYC).", "r²SCAN+rVV10 single point on a slab, with a search for lower electronic states, 2 runs (90 to 107 atoms): 126 to 163 s each on 16 vCPUs (AMD EPYC).", "optB88-vdW single point on a slab, with a search for lower electronic states, 2 runs (90 to 107 atoms): 44 to 50 s each on 16 vCPUs (AMD EPYC).", "RPBE single point on a slab, with a search for lower electronic states, 2 runs (90 to 107 atoms): 29 to 44 s each on 16 vCPUs (AMD EPYC).", "rev-vdW-DF2 force constants of an adsorbate by finite differences in the DFT code, 3 runs (107 atoms): 399 to 878 s each on 16 vCPUs (AMD EPYC)."]}